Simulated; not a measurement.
{"formula": "Ca3MgCu2", "space_group": "C2/m", "property": "relaxed structure and formation energy", "method": {"name": "r²SCAN", "program": "dft", "known_error": "On alloys and other crystals with few anions or none in our tests, it missed measured formation enthalpies by 0.05 eV per atom and volumes by 1.5% on average. Its competing phases and elements may have used any of our builds. Put on one zero, their energies agreed within 0.13 meV per atom in nine of ten, but about one magnetic run in fifty ended in another state."}, "notes": ["A learned potential took the relaxation's first steps, and DFT finished it. No distortion of lower symmetry was looked for, except any that an order of spins or orbitals brings, so the crystal may be unstable against one.", "The hull is built from a list of measured and predicted phases of these elements, in the same method. Most of those were relaxed by a learned potential and then loosely by DFT, which in a few left the potential's cell as it was.", "In our tests the cohesive energies of 22 transition metals missed by 0.4 eV per atom on average, and a compound carries its elements' errors in proportion.", "The states at the Fermi level are averaged over about 0.1 eV.", "A label such as Ca1 counts that element's sites, in the structure's order.", "The formation energy is relative to fcc Ca, hcp Mg and fcc Cu.", "Our list of phases has no other structure of this formula, so none was compared."], "structure": {"cell": {"a": 17.287, "b": 4.062, "c": 11.114, "beta": 120}, "sites": [["Ca", "4i", 0.0841, 0, 0.4002], ["Ca", "4i", 0.1016, 0, 0.9871], ["Ca", "4i", 0.3495, 0, 0.2658], ["Mg", "4i", 0.3068, 0, 0.7275], ["Cu", "4i", 0.2607, 0, 0.947], ["Cu", "4i", 0.2691, 0, 0.4589]], "relaxed_in": "r²SCAN", "before_relaxation": {"source": "a calculated one from the Alexandria database", "space_group": "C2/m", "cell": {"a": 17.202, "b": 4.087, "c": 11.18, "beta": 120.7}, "sites": [["Ca", "4i", 0.0828, 0, 0.4045], ["Ca", "4i", 0.0979, 0, 0.9795], ["Ca", "4i", 0.3493, 0, 0.2661], ["Mg", "4i", 0.3133, 0, 0.7331], ["Cu", "4i", 0.2622, 0, 0.9467], ["Cu", "4i", 0.2689, 0, 0.4564]]}}, "values": {"formation_energy_eV_per_atom": -0.064, "energy_above_hull_meV_per_atom": 44, "cohesive_energy_eV_per_atom": 2.69, "band_gap_eV": 0.0, "states_at_fermi_level_per_eV_per_atom": 0.63, "unenhanced_sommerfeld_coefficient_mJ_per_K2_per_mol_of_atoms": 1.49, "density_g_per_cm3": 2.67, "volume_Å3_per_atom": 28.16, "magnetic_order": "none", "dimensions_of_bonding": 3, "is_polar": false, "nearest_neighbours_Å": {"Cu–Cu": 2.45, "Mg–Cu": 2.72, "Ca–Cu": 2.93}, "neighbours": {"Ca1": "3 Cu (1 at 2.93 and 2 at 3.01 Å) and 2 Mg at 3.52 Å", "Ca2": "3 Cu (2 at 2.93 and 1 at 3.00 Å), 2 Mg at 3.42 Å and 1 Ca at 3.66 Å", "Ca3": "4 Cu (2 at 2.97, 1 at 3.08 and 1 at 3.09 Å) and 2 Mg at 3.41 Å", "Mg": "4 Cu (3 at 2.72 and 1 at 2.92 Å) and 6 Ca (2 at 3.41, 2 at 3.42 and 2 at 3.52 Å)", "Cu1": "2 Cu at 2.47 Å (111° apart), 1 Mg at 2.92 Å and 6 Ca at 2.93 to 3.08 Å", "Cu2": "2 Cu at 2.45 Å (112° apart), 3 Mg at 2.72 Å and 4 Ca (1 at 2.93, 2 at 3.01 and 1 at 3.09 Å)"}, "lowest_mixture_of_other_formulas": [{"formula": "CaCu", "space_group": "P2_1/m", "share_of_atoms": 0.5, "formation_energy_eV_per_atom": -0.108, "structure_is_from": "the Materials Project"}, {"formula": "Ca2Cu", "space_group": "Pnma", "share_of_atoms": 0.25, "formation_energy_eV_per_atom": -0.084, "structure_is_from": "the Materials Project"}, {"formula": "CaMg2", "space_group": "P6_3/mmc", "share_of_atoms": 0.25, "formation_energy_eV_per_atom": -0.131, "structure_is_from": "the Materials Project"}], "energy_above_that_mixture_meV_per_atom": 44}, "notes_on_the_results": {"notes": ["No lower state came from starting with parallel or opposed spins."]}, "run_times": {"relaxation_and_ground_state": ["The learned potential PET-MAD, first guess at the structure, which DFT may not use (12 atoms): 15 s on 4 vCPUs (AMD EPYC).", "r²SCAN single point, 2 runs (12 atoms): 18 s (108 k-points, light settings) and 34 s (36 k-points, spin-polarised) on 4 vCPUs (AMD EPYC).", "r²SCAN single point, 10 runs (12 atoms): from 13 s to 53 s (both of those: 108 k-points, spin-polarised, light settings) on 16 vCPUs (AMD EPYC), summing to 4.3 min.", "r²SCAN relaxation, 2 runs (12 atoms): 24 s (288 k-points, 5 steps) and 28 s (120 k-points, 8 steps) on 16 vCPUs (AMD EPYC).", "r²SCAN single point with band energies (12 atoms, 144 k-points, bands at 232 k-points): 33 s on 16 vCPUs (AMD EPYC).", "Together these used 95 vCPU-minutes."]}}